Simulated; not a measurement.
{"formula": "Cs2TeOF4", "space_group": "Cmcm", "property": "elastic stiffness", "method": {"name": "r²SCAN, from the stresses under strains of about 1% with the atoms relaxed, at 0 K", "program": "dft", "known_error": "In our tests of r²SCAN on semiconductors and insulators without moments, the bulk modulus was typically 6% from the measured one (167 crystals), and the shear modulus 4%, mostly too high (57)."}, "notes": ["The constants are the independent ones, in Voigt's notation, with x along a and y in the plane of a and b.", "The first three moduli are a polycrystal's, as Hill's means of Reuss's and Voigt's bounds, and they give the sound speeds and the Debye temperature. The hydrostatic bulk modulus is a single crystal's, in the limit of zero pressure. The minimum conductivity is Cahill's estimate of what vibrations alone would carry in the same solid fully disordered, at high temperature, and isn't the crystal's.", "An elastically stable crystal can still have unstable vibrations.", "The values leave out spin–orbit coupling.", "The remaining notes are on the crystal's structure and ground state.", "The gap of a halide in r²SCAN is typically 25 to 35% too narrow, by our tests."], "values": {"bulk_modulus_GPa": 21.3, "shear_modulus_GPa": 9.8, "young_modulus_GPa": 25.6, "poisson_ratio": 0.3, "elastically_stable": true, "elastic_constants_GPa": {"C11": 42.7, "C12": 11.9, "C13": 25.4, "C22": 24.0, "C23": 11.1, "C33": 44.0, "C44": 5.1, "C55": 19.4, "C66": 9.2}, "density_g_per_cm3": 4.6, "hydrostatic_bulk_modulus_GPa": 19.6, "bulk_modulus_bounds_GPa": [19.6, 23.1], "shear_modulus_bounds_GPa": [8.8, 10.9], "universal_anisotropy_index": 1.4, "bulk_over_shear_modulus": 2.17, "young_moduli_along_x_y_z_GPa": [26.6, 20.1, 28.1], "linear_compressibilities_along_x_y_z_per_TPa": [8.6, 33.0, 9.42], "longitudinal_sound_speed_km_per_s": 2.73, "transverse_sound_speed_km_per_s": 1.46, "mean_sound_speed_km_per_s": 1.63, "debye_temperature_K": 174, "minimum_lattice_thermal_conductivity_W_per_m_K": 0.4}, "structure": {"cell": {"a": 6.692, "b": 14.465, "c": 7.241}, "sites": [["Cs", "4c", 0, 0.0597, 0.25], ["Cs", "4c", 0, 0.741, 0.25], ["Te", "4c", 0, 0.3927, 0.25], ["O", "4c", 0, 0.2684, 0.25], ["F", "16h", 0.2242, 0.3901, 0.0507]], "relaxed_in": "r²SCAN", "starting_structure": "a measured one from the Crystallography Open Database"}, "ground_state": {"method": "r²SCAN", "program": "dft", "energy_above_hull_meV_per_atom": 0, "magnetic_order": "none"}, "run_times": {"this_property": ["r²SCAN relaxation in a fixed cell for the elastic constants, 7 runs (16 atoms, 48 k-points): from 9 s (1 step) to 27 s (6 steps) on 16 vCPUs (AMD EPYC), summing to 1.9 min."]}}